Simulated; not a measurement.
{"subject": "A step of wet etching: the Si–As bond of Si(OH)₃–AsH₂, attacked in water by peracetic acid, as an oxidant, with 3 further water molecules", "context": "The cluster is a free molecule that stands for one site of arsenic-doped silicon, with no lattice to hold it. The etchant is met in mixtures of HF, H₂O₂ and acetic acid. Clusters and etchants are crossed systematically, so this needn't be a workable etch, and one step's rate isn't a film's etch rate.", "cluster_smiles": "O[Si:1](O)(O)[AsH2:2]", "etchant_smiles": "[OH:3][O:4]C(C)=O", "numbered_atoms": "1 is the centre, 2 leaves it, and 3 or an atom like it attacks, and parts from 4. Protons on N, O, S and halogens are free to move, so the names are of the starting forms.", "total_charge": 0, "method": {"search": "A learned potential (OrbMol-v2), with a correction for the solvent that we fitted to DFT, searched at random for the complexes, intermediates and saddles, with protons passing directly or by way of the other molecules. It kept only paths on which the named etchant breaks the named bond, though a water may bind the centre too, and which leave the cluster's other bonds whole. So an attack by another of the molecules, on another bond or on a capping group may be faster. Most of that search ran on a quicker network that we taught to copy the potential, which then refined the lowest. A further search sought only a 1,2-shift, in which the oxidant's O binds one end of the bond, and the other end moves on to it as the oxidant splits. All structures are closed shells, so no path by way of radicals, or of the solid's own electrons and holes, was searched.", "structures_and_vibrations": "B3LYP-D4 in PySCF, in a C-PCM continuum of water with SMD's radii (but at least 2 Å for metals), then converged the lowest candidates, followed each saddle downhill to both its ends by relaxations in short steps, and gave the vibrations, by differences of its forces. Its basis is def2-SVP on H to F, and def2-TZVP on heavier atoms without the main groups' f functions, with diffuse functions on N, chalcogens and halogens. Every structure, vibration and energy here is from DFT or beyond. ", "energies": "Final energies are single points by PySCF, in the def2-TZVPD basis with density fitting, in SMD's continuum of water at 25 °C, with SMD18's radii for Br and I and at least 2 Å for each metal. Elements past Kr have def2's scalar-relativistic core potentials, and there is no other relativity, no spin–orbit coupling and no counterpoise correction. The second continuum is C-PCM, with 1.2 times the van der Waals radii (1.32 Å for H, and at least 2.4 Å for metals) and no surface tensions. The values in a vacuum are on the same structures. There most ions with two or more negative charges don't bind their last electrons, which only the basis holds in. CCSD(T) is a composite estimate of its basis limit in a vacuum, with ωB97M-V's solvation energy added: Hartree–Fock in quadruple zeta, MP2's correlation extrapolated from triple and quadruple zeta (both by PySCF), and Psi4's DLPNO-CCSD(T) less its local MP2 in triple zeta, with its normal cut-offs, but for a tight one on pairs and looser ones on triples. The bases are jun-cc-pV(n+d)Z for H, B to F and Al to Cl, cc-pwCVnZ for the d block, and aug-cc-pwCVnZ less its highest diffuse shell for the heavier p block, with core potentials from Cu on. The d block's outer cores and the heavier p block's d shells are correlated, and other cores are frozen. On 14 small reactions of ours, the local approximation was 0.014 eV (0.6% of their mean size) from canonical CCSD(T) on average, and at most 0.04 eV (3%), and bound every complex a little too weakly.", "charges_and_bond_orders": "Charges, Wiberg's bond orders (both in intrinsic atomic orbitals) and frontier levels are ωB97M-V's in SMD. Atoms are numbered by their lines in that point's own structure, and angles are in degrees.", "free_energies": "A free energy adds to each method's energy the zero-point and thermal terms of a rigid rotor and harmonic oscillator, with Grimme's free-rotor entropy for soft modes, at 1 mol/L. Each state is the lowest arrangement that was found for it, with no symmetry number or entropy of conformers, so values are for one bond. Changes of conformer and of hydrogen bonds, the moves of protons away from an intermediate's centre or within the reactants' and products' complexes, and a metal's uptake of water are all taken to be fast.", "barriers_and_rates": "The barrier is the largest rise in free energy along the path, from the separate reactants, their complex, or any intermediate that is reached before that rise's top. B3LYP-D4, with estimated thermal terms, judges which minima off the path are so reached. But where such a minimum seemed deep enough to raise the barrier, and its way in lay within about 30 kJ/mol of that top, ωB97M-V at 25 °C settles it for all methods. Every method's barrier is along the path that is lowest by ωB97M-V, which needn't be its own lowest. Rates are Eyring's, with no tunnelling or recrossing. The continuum is that of pure water at 25 °C at every temperature, which is a rough stand-in for a hot or concentrated bath, and its own entropy is counted in the energy. Bringing molecules together costs a gas's entropy here, so a barrier from the separate reactants probably grows too fast with temperature, by roughly 15 kJ/mol in 100 K, and these rates give no reliable activation energy."}, "known_errors": "These calculations missed their check against measurements, in every method. On 31 measured rates of molecules in water, ωB97M-V's barriers are 13 kJ/mol (17%) off on average, which is over a hundredfold in rate. It orders 49 of 53 clearly different pairs of molecules' rates rightly, but its differences are about as far off as the measured ones are large. Against 19 etch rates of Si, Ge and their compounds, each taken as one site's barrier, it's 27 kJ/mol (30%) off, and orders only 16 of 21 clear pairs rightly, so it doesn't predict selectivities. Its 22 activation energies are 30 kJ/mol (51%) too low on average. No molecule tested an oxidation, fluoride's attack on Si, or any bond of Si or Ge but Si–O, and nothing tested HfO₂, ZrO₂, a low-k film or any III–V compound but AlN. In our oxidations by peroxides, ωB97M-V is on average 14 kJ/mol (about 12% of the barrier) above CCSD(T) at 100 highest saddles whose O–O is over 1.7 Å, by up to 49, but on average level with it at 292 shorter ones. So a barrier with a long O–O is probably too high, and its choice between two mechanisms with unlike O–O lengths is unreliable. The products' complex is the lowest oxidised form that was found, which may lie further steps beyond the last saddle. In our own tests, three new searches in place of the one, with an earlier and less thorough way of following them up, moved 102 barriers by 4 kJ/mol (6%) on average, 13 of them by over 10, and by at most 26. Converging and vibrating the structures again in a triple-zeta basis on every atom moved 21 smaller cases' barriers by 1.2 kJ/mol (1.4%) on average, and by at most 4. The forces leave out the grid's response. Adding it, on a finer grid, moved 34 structures' free energies by 0.3 kJ/mol on average (0.4% of a typical barrier), and by at most 3.", "separate_reactants": {"about": "The zero of every level is the cluster alone at 1 mol/L, and the etchant together with its waters at 1 mol/L, each in the continuum.", "cluster": {"centre": "Si2", "centre's_charge": 1.63, "centre's_neighbours": [{"atoms": "Si2–As5", "group": "AsH₂, which leaves", "length_ang": 2.366, "bond_order": 0.91, "charge": -0.13}, {"atoms": "Si2–O1", "group": "OH", "length_ang": 1.647, "bond_order": 0.74, "charge": -0.92, "hydrogen_bonds_accepted": 0, "angle_from_the_leaving_atom": 111}, {"atoms": "Si2–O3", "group": "OH", "length_ang": 1.651, "bond_order": 0.73, "charge": -0.92, "hydrogen_bonds_accepted": 0, "angle_from_the_leaving_atom": 109}, {"atoms": "Si2–O4", "group": "OH", "length_ang": 1.643, "bond_order": 0.74, "charge": -0.91, "hydrogen_bonds_accepted": 0, "angle_from_the_leaving_atom": 117}], "highest_filled_eV": -9.223, "lowest_empty_eV": 0.701}, "etchant_with_its_waters": {"molecules": "C₂H₄O₃ + 3 H₂O", "highest_filled_eV": -11.032}}, "mechanism": "oxidation in several steps", "lowest_path_found": [{"point": "the reactants' complex", "molecules": "AsSiH₅O₃ + C₂H₄O₃ + 3 H₂O", "free_energy_at_25_C_kJ_per_mol": {"ωB97M-V": 20.2, "PBE0-D3(BJ)": 16.7, "r²SCAN-D4": 16.8, "LC-ωPBE-D3(BJ)": 20.1, "ωB97M-V in C-PCM": 25.3}, "energy_without_thermal_terms_by_ωB97M-V_kJ_per_mol": -42.0, "centre": "Si2", "centre's_charge": 1.6, "centre's_neighbours": [{"atoms": "Si2–As5", "group": "AsH₂, which leaves", "length_ang": 2.362, "bond_order": 0.93, "charge": -0.11}, {"atoms": "Si2–O1", "group": "OH", "length_ang": 1.657, "bond_order": 0.72, "charge": -0.89, "hydrogen_bonds_accepted": 1, "angle_from_the_leaving_atom": 115}, {"atoms": "Si2–O3", "group": "OH", "length_ang": 1.648, "bond_order": 0.74, "charge": -0.91, "hydrogen_bonds_accepted": 0, "angle_from_the_leaving_atom": 112}, {"atoms": "Si2–O4", "group": "OH", "length_ang": 1.64, "bond_order": 0.76, "charge": -0.9, "hydrogen_bonds_accepted": 1, "angle_from_the_leaving_atom": 106}]}, {"point": "saddle 1", "what": "Between the two ends of its descents, As5–O6 forms and O6–O7 breaks.", "unstable_mode_per_cm": "502i", "that_mode_mostly_changes": ["O6–O7", "As5–O6"], "free_energy_at_25_C_kJ_per_mol": {"ωB97M-V": 88.1, "PBE0-D3(BJ)": 66.4, "r²SCAN-D4": 39.8, "LC-ωPBE-D3(BJ)": 104.2, "ωB97M-V in C-PCM": 90.0}, "energy_without_thermal_terms_by_ωB97M-V_kJ_per_mol": 27.5, "centre": "Si2", "centre's_charge": 1.65, "centre's_neighbours": [{"atoms": "Si2–As5", "group": "AsH₂(O), which leaves", "length_ang": 2.376, "bond_order": 0.85, "charge": -0.02}, {"atoms": "Si2–O1", "group": "OH", "length_ang": 1.632, "bond_order": 0.77, "charge": -0.94, "hydrogen_bonds_accepted": 0, "angle_from_the_leaving_atom": 108}, {"atoms": "Si2–O3", "group": "OH", "length_ang": 1.645, "bond_order": 0.74, "charge": -0.91, "hydrogen_bonds_accepted": 0, "angle_from_the_leaving_atom": 115}, {"atoms": "Si2–O4", "group": "OH", "length_ang": 1.631, "bond_order": 0.77, "charge": -0.95, "hydrogen_bonds_accepted": 0, "angle_from_the_leaving_atom": 108}], "other_changing_bonds": [{"atoms": "As5–O6", "length_ang": 2.491, "bond_order": 0.23}, {"atoms": "O6–O7", "length_ang": 1.667, "bond_order": 0.73}]}, {"point": "intermediate 1", "what": "an intermediate with the bond whole, after the oxidant has split", "molecules": "AsSiH₆O₄⁺ + C₂H₃O₂⁻ + 3 H₂O", "free_energy_at_25_C_kJ_per_mol": {"ωB97M-V": -247.4, "PBE0-D3(BJ)": -257.3, "r²SCAN-D4": -255.0, "LC-ωPBE-D3(BJ)": -264.2, "ωB97M-V in C-PCM": -223.5}, "energy_without_thermal_terms_by_ωB97M-V_kJ_per_mol": -307.2, "centre": "Si2", "centre's_charge": 1.72, "centre's_neighbours": [{"atoms": "Si2–As5", "group": "AsH₂(O), which leaves", "length_ang": 2.431, "bond_order": 0.65, "charge": 0.84}, {"atoms": "Si2–O1", "group": "OH", "length_ang": 1.609, "bond_order": 0.82, "charge": -0.92, "hydrogen_bonds_accepted": 0, "angle_from_the_leaving_atom": 107}, {"atoms": "Si2–O3", "group": "OH", "length_ang": 1.61, "bond_order": 0.8, "charge": -0.93, "hydrogen_bonds_accepted": 1, "angle_from_the_leaving_atom": 102}, {"atoms": "Si2–O4", "group": "OH", "length_ang": 1.608, "bond_order": 0.83, "charge": -0.92, "hydrogen_bonds_accepted": 0, "angle_from_the_leaving_atom": 106}]}, {"point": "saddle 2", "what": "Between the two ends of its descents, Si2–O7 forms.", "unstable_mode_per_cm": "115i", "that_mode_mostly_changes": ["Si2–O7"], "free_energy_at_25_C_kJ_per_mol": {"ωB97M-V": -233.1, "PBE0-D3(BJ)": -230.4, "r²SCAN-D4": -228.7, "LC-ωPBE-D3(BJ)": -246.3, "ωB97M-V in C-PCM": -208.4}, "energy_without_thermal_terms_by_ωB97M-V_kJ_per_mol": -293.3, "centre": "Si2", "centre's_charge": 1.69, "centre's_neighbours": [{"atoms": "Si2–As5", "group": "AsH₂(O), which leaves", "length_ang": 2.418, "bond_order": 0.65, "charge": 0.84}, {"atoms": "Si2–O1", "group": "OH", "length_ang": 1.637, "bond_order": 0.76, "charge": -0.9, "hydrogen_bonds_accepted": 0, "angle_from_the_leaving_atom": 112}, {"atoms": "Si2–O3", "group": "OH", "length_ang": 1.654, "bond_order": 0.7, "charge": -0.91, "hydrogen_bonds_accepted": 1, "angle_from_the_leaving_atom": 100}, {"atoms": "Si2–O4", "group": "OH", "length_ang": 1.623, "bond_order": 0.81, "charge": -0.93, "hydrogen_bonds_accepted": 0, "angle_from_the_leaving_atom": 113}, {"atoms": "Si2–O7", "group": "O(C)", "length_ang": 2.281, "bond_order": 0.22, "charge": -0.69, "hydrogen_bonds_accepted": 0, "angle_from_the_leaving_atom": 68}]}, {"point": "intermediate 2", "what": "an adduct, after the oxidant has split", "molecules": "AsSiC₂H₉O₆ + 3 H₂O", "free_energy_at_25_C_kJ_per_mol": {"ωB97M-V": -246.8, "PBE0-D3(BJ)": -243.2, "r²SCAN-D4": -243.7, "LC-ωPBE-D3(BJ)": -254.4, "ωB97M-V in C-PCM": -222.5}, "energy_without_thermal_terms_by_ωB97M-V_kJ_per_mol": -326.1, "centre": "Si2", "centre's_charge": 1.72, "centre's_neighbours": [{"atoms": "Si2–As5", "group": "AsH₂(O), which leaves", "length_ang": 2.538, "bond_order": 0.54, "charge": 0.8}, {"atoms": "Si2–O1", "group": "OH", "length_ang": 1.684, "bond_order": 0.67, "charge": -0.95, "hydrogen_bonds_accepted": 0, "angle_from_the_leaving_atom": 86}, {"atoms": "Si2–O3", "group": "OH", "length_ang": 1.659, "bond_order": 0.72, "charge": -0.9, "hydrogen_bonds_accepted": 1, "angle_from_the_leaving_atom": 112}, {"atoms": "Si2–O4", "group": "OH", "length_ang": 1.661, "bond_order": 0.74, "charge": -0.9, "hydrogen_bonds_accepted": 0, "angle_from_the_leaving_atom": 125}, {"atoms": "Si2–O10", "group": "O(C)", "length_ang": 1.833, "bond_order": 0.47, "charge": -0.65, "hydrogen_bonds_accepted": 0, "angle_from_the_leaving_atom": 80}]}, {"point": "saddle 3", "what": "Between the two ends of its descents, Si2–As5 breaks.", "unstable_mode_per_cm": "97i", "that_mode_mostly_changes": ["Si2–As5"], "free_energy_at_25_C_kJ_per_mol": {"ωB97M-V": -245.3, "PBE0-D3(BJ)": -236.7, "r²SCAN-D4": -238.3, "LC-ωPBE-D3(BJ)": -249.5, "ωB97M-V in C-PCM": -217.0}, "energy_without_thermal_terms_by_ωB97M-V_kJ_per_mol": -313.0, "centre": "Si2", "centre's_charge": 1.78, "centre's_neighbours": [{"atoms": "Si2–As5", "group": "AsH₂(O), which leaves", "length_ang": 2.677, "bond_order": 0.4, "charge": 0.72}, {"atoms": "Si2–O1", "group": "OH", "length_ang": 1.657, "bond_order": 0.74, "charge": -0.9, "hydrogen_bonds_accepted": 0, "angle_from_the_leaving_atom": 128}, {"atoms": "Si2–O3", "group": "OH", "length_ang": 1.665, "bond_order": 0.7, "charge": -0.93, "hydrogen_bonds_accepted": 0, "angle_from_the_leaving_atom": 77}, {"atoms": "Si2–O4", "group": "OH", "length_ang": 1.637, "bond_order": 0.77, "charge": -0.92, "hydrogen_bonds_accepted": 0, "angle_from_the_leaving_atom": 110}, {"atoms": "Si2–O7", "group": "O(C)", "length_ang": 1.811, "bond_order": 0.49, "charge": -0.65, "hydrogen_bonds_accepted": 1, "angle_from_the_leaving_atom": 79}], "other_imaginary_modes_counted_as_real_per_cm": ["14i"]}, {"point": "the products' complex", "molecules": "AsSiH₅O₄ + C₂H₄O₂ + 3 H₂O", "free_energy_at_25_C_kJ_per_mol": {"ωB97M-V": -387.9, "PBE0-D3(BJ)": -373.1, "r²SCAN-D4": -376.2, "LC-ωPBE-D3(BJ)": -381.1, "ωB97M-V in C-PCM": -381.0}, "energy_without_thermal_terms_by_ωB97M-V_kJ_per_mol": -454.3, "centre": "Si2", "centre's_charge": 1.92, "centre's_neighbours": [{"atoms": "Si2–As5", "group": "AsH₂(O), which leaves", "length_ang": 3.145, "bond_order": 0, "charge": 0.59}, {"atoms": "Si2–O1", "group": "OH", "length_ang": 1.623, "bond_order": 0.79, "charge": -0.93, "hydrogen_bonds_accepted": 0}, {"atoms": "Si2–O3", "group": "OH", "length_ang": 1.627, "bond_order": 0.78, "charge": -0.94, "hydrogen_bonds_accepted": 0}, {"atoms": "Si2–O4", "group": "OH", "length_ang": 1.653, "bond_order": 0.7, "charge": -0.9, "hydrogen_bonds_accepted": 1}, {"atoms": "Si2–O6", "group": "O(As)", "length_ang": 1.644, "bond_order": 0.72, "charge": -0.95, "hydrogen_bonds_accepted": 1}]}], "barrier": {"at_25_C_kJ_per_mol": {"ωB97M-V": 88.1, "PBE0-D3(BJ)": 66.4, "r²SCAN-D4": 39.8, "LC-ωPBE-D3(BJ)": 104.2, "ωB97M-V in C-PCM": 90.0}, "range_over_the_methods_kJ_per_mol": 64.4, "that_range_as_percent_of_ωB97M-V's_barrier": 73, "by_ωB97M-V_it_runs": "from the separate reactants to saddle 1", "its_parts_by_ωB97M-V_kJ_per_mol": {"energy_in_a_vacuum": 26.9, "the_continuum": 0.6, "zero_point_energy": 5.4, "thermal_enthalpy": -1.0, "minus_T_times_entropy": 56.3}, "the_same_rise_by_the_structures'_B3LYP-D4_kJ_per_mol": 48.7}, "rates": [{"celsius": 25, "barrier_by_ωB97M-V_kJ_per_mol": 88.1, "log10_of_the_rate_per_second_with_1_mol_per_L_of_etchant": {"ωB97M-V": -2.6, "PBE0-D3(BJ)": 1.2, "r²SCAN-D4": 5.8, "LC-ωPBE-D3(BJ)": -5.5, "ωB97M-V in C-PCM": -3.0}, "log10_of_the_dilute_rate_constant_from_the_separate_reactants_by_ωB97M-V_L_per_mol_s": -2.6}, {"celsius": 80, "barrier_by_ωB97M-V_kJ_per_mol": 98.9, "log10_of_the_rate_per_second_with_1_mol_per_L_of_etchant": {"ωB97M-V": -1.8, "PBE0-D3(BJ)": 1.4, "r²SCAN-D4": 5.4, "LC-ωPBE-D3(BJ)": -4.1, "ωB97M-V in C-PCM": -2.0}}], "another_path": {"mechanism": "oxidation in several steps", "points": ["the reactants' complex", "saddle 1", "intermediate 1", {"point": "saddle 4", "what": "Between the two ends of its descents, Si2–O10 forms and Si2–As5 breaks.", "unstable_mode_per_cm": "125i", "that_mode_mostly_changes": ["Si2–O10"], "free_energy_at_25_C_kJ_per_mol": {"ωB97M-V": -228.9, "PBE0-D3(BJ)": -227.6, "r²SCAN-D4": -225.9, "LC-ωPBE-D3(BJ)": -240.1, "ωB97M-V in C-PCM": -201.7}, "energy_without_thermal_terms_by_ωB97M-V_kJ_per_mol": -301.4, "centre": "Si2", "centre's_charge": 1.69, "centre's_neighbours": [{"atoms": "Si2–As5", "group": "AsH₂(O), which leaves", "length_ang": 2.44, "bond_order": 0.64, "charge": 0.84}, {"atoms": "Si2–O1", "group": "OH", "length_ang": 1.622, "bond_order": 0.82, "charge": -0.92, "hydrogen_bonds_accepted": 0, "angle_from_the_leaving_atom": 118}, {"atoms": "Si2–O3", "group": "OH", "length_ang": 1.65, "bond_order": 0.71, "charge": -0.94, "hydrogen_bonds_accepted": 0, "angle_from_the_leaving_atom": 94}, {"atoms": "Si2–O4", "group": "OH", "length_ang": 1.651, "bond_order": 0.72, "charge": -0.88, "hydrogen_bonds_accepted": 1, "angle_from_the_leaving_atom": 111}, {"atoms": "Si2–O10", "group": "O(C)", "length_ang": 2.23, "bond_order": 0.25, "charge": -0.67, "hydrogen_bonds_accepted": 1, "angle_from_the_leaving_atom": 75}]}, "the products' complex"], "barrier_at_25_C_kJ_per_mol": {"ωB97M-V": 88.1, "PBE0-D3(BJ)": 66.4, "r²SCAN-D4": 39.8, "LC-ωPBE-D3(BJ)": 104.2, "ωB97M-V in C-PCM": 90.0}}, "a_third_path": {"mechanism": "oxidation in several steps", "points": ["the reactants' complex", {"point": "saddle 5", "what": "Between the two ends of its descents, Si2–O6 forms and H19 moves from O6 to O12.", "unstable_mode_per_cm": "184i", "that_mode_mostly_changes": ["O6–H19", "Si2–O6", "O12–H19"], "free_energy_at_25_C_kJ_per_mol": {"ωB97M-V": 67.6, "PBE0-D3(BJ)": 65.5, "r²SCAN-D4": 55.6, "LC-ωPBE-D3(BJ)": 69.8, "ωB97M-V in C-PCM": 77.2}, "energy_without_thermal_terms_by_ωB97M-V_kJ_per_mol": 9.8, "note": "By ωB97M-V, with the thermal terms, it lies under a neighbouring minimum, and so is no barrier from that side.", "centre": "Si2", "centre's_charge": 1.59, "centre's_neighbours": [{"atoms": "Si2–As5", "group": "AsH₂, which leaves", "length_ang": 2.384, "bond_order": 0.87, "charge": -0.15}, {"atoms": "Si2–O1", "group": "OH", "length_ang": 1.678, "bond_order": 0.68, "charge": -0.88, "hydrogen_bonds_accepted": 1, "angle_from_the_leaving_atom": 117}, {"atoms": "Si2–O3", "group": "OH", "length_ang": 1.695, "bond_order": 0.65, "charge": -0.94, "hydrogen_bonds_accepted": 0, "angle_from_the_leaving_atom": 99}, {"atoms": "Si2–O4", "group": "OH", "length_ang": 1.654, "bond_order": 0.74, "charge": -0.92, "hydrogen_bonds_accepted": 0, "angle_from_the_leaving_atom": 121}, {"atoms": "Si2–O6", "group": "O(O)", "length_ang": 2.248, "bond_order": 0.24, "charge": -0.49, "hydrogen_bonds_accepted": 1, "angle_from_the_leaving_atom": 80}], "other_changing_bonds": [{"atoms": "O6–H19", "length_ang": 1.358, "bond_order": 0.3}, {"atoms": "O12–H19", "length_ang": 1.101, "bond_order": 0.54}], "other_imaginary_modes_counted_as_real_per_cm": ["3i"]}, {"point": "intermediate 3", "what": "an adduct", "molecules": "AsSiC₂H₈O₆⁻ + H₃O⁺ + 2 H₂O", "free_energy_at_25_C_kJ_per_mol": {"ωB97M-V": 71.2, "PBE0-D3(BJ)": 68.0, "r²SCAN-D4": 56.1, "LC-ωPBE-D3(BJ)": 74.1, "ωB97M-V in C-PCM": 83.9}, "energy_without_thermal_terms_by_ωB97M-V_kJ_per_mol": 3.2, "centre": "Si2", "centre's_charge": 1.6, "centre's_neighbours": [{"atoms": "Si2–As5", "group": "AsH₂, which leaves", "length_ang": 2.416, "bond_order": 0.8, "charge": -0.18}, {"atoms": "Si2–O1", "group": "OH", "length_ang": 1.692, "bond_order": 0.66, "charge": -0.88, "hydrogen_bonds_accepted": 1, "angle_from_the_leaving_atom": 120}, {"atoms": "Si2–O3", "group": "OH", "length_ang": 1.726, "bond_order": 0.6, "charge": -0.96, "hydrogen_bonds_accepted": 0, "angle_from_the_leaving_atom": 93}, {"atoms": "Si2–O4", "group": "OH", "length_ang": 1.673, "bond_order": 0.72, "charge": -0.93, "hydrogen_bonds_accepted": 0, "angle_from_the_leaving_atom": 121}, {"atoms": "Si2–O6", "group": "O(O)", "length_ang": 1.918, "bond_order": 0.41, "charge": -0.5, "hydrogen_bonds_accepted": 1, "angle_from_the_leaving_atom": 82}]}, {"point": "saddle 6", "what": "Between the two ends of its descents, As5–O6 forms, Si2–As5 breaks and O6–O7 breaks.", "unstable_mode_per_cm": "327i", "that_mode_mostly_changes": ["O6–O7", "As5–O6"], "free_energy_at_25_C_kJ_per_mol": {"ωB97M-V": 90.7, "PBE0-D3(BJ)": 80.5, "r²SCAN-D4": 52.9, "LC-ωPBE-D3(BJ)": 104.0, "ωB97M-V in C-PCM": 103.2}, "energy_without_thermal_terms_by_ωB97M-V_kJ_per_mol": 20.6, "centre": "Si2", "centre's_charge": 1.64, "centre's_neighbours": [{"atoms": "Si2–As5", "group": "AsH₂, which leaves", "length_ang": 2.462, "bond_order": 0.72, "charge": -0.16}, {"atoms": "Si2–O1", "group": "OH", "length_ang": 1.722, "bond_order": 0.61, "charge": -0.95, "hydrogen_bonds_accepted": 0, "angle_from_the_leaving_atom": 89}, {"atoms": "Si2–O3", "group": "OH", "length_ang": 1.669, "bond_order": 0.72, "charge": -0.93, "hydrogen_bonds_accepted": 0, "angle_from_the_leaving_atom": 116}, {"atoms": "Si2–O4", "group": "OH", "length_ang": 1.707, "bond_order": 0.63, "charge": -0.85, "hydrogen_bonds_accepted": 1, "angle_from_the_leaving_atom": 128}, {"atoms": "Si2–O6", "group": "O(O)", "length_ang": 1.799, "bond_order": 0.51, "charge": -0.52, "hydrogen_bonds_accepted": 1, "angle_from_the_leaving_atom": 79}], "other_changing_bonds": [{"atoms": "As5–O6", "length_ang": 2.759, "bond_order": 0.12}, {"atoms": "O6–O7", "length_ang": 1.579, "bond_order": 0.81}], "other_imaginary_modes_counted_as_real_per_cm": ["29i"]}, "the products' complex"], "barrier_at_25_C_kJ_per_mol": {"ωB97M-V": 90.7, "PBE0-D3(BJ)": 80.5, "r²SCAN-D4": 56.1, "LC-ωPBE-D3(BJ)": 104.0, "ωB97M-V in C-PCM": 103.2}}, "other_minima": [{"point": "intermediate 4", "what": "an intermediate with the bond whole, after the oxidant has split", "molecules": "AsSiH₅O₄ + C₂H₄O₂ + 3 H₂O", "free_energy_at_25_C_kJ_per_mol": {"ωB97M-V": -246.6, "PBE0-D3(BJ)": -253.4, "r²SCAN-D4": -252.4, "LC-ωPBE-D3(BJ)": -260.4, "ωB97M-V in C-PCM": -225.6}, "energy_without_thermal_terms_by_ωB97M-V_kJ_per_mol": -306.6, "centre": "Si2", "centre's_charge": 1.71, "centre's_neighbours": [{"atoms": "Si2–As5", "group": "AsH₂(O), which leaves", "length_ang": 2.458, "bond_order": 0.59, "charge": 0.81}, {"atoms": "Si2–O1", "group": "OH", "length_ang": 1.623, "bond_order": 0.79, "charge": -0.93, "hydrogen_bonds_accepted": 0, "angle_from_the_leaving_atom": 104}, {"atoms": "Si2–O3", "group": "O", "length_ang": 1.574, "bond_order": 0.96, "charge": -1.03, "hydrogen_bonds_accepted": 2, "angle_from_the_leaving_atom": 102}, {"atoms": "Si2–O4", "group": "OH", "length_ang": 1.62, "bond_order": 0.79, "charge": -0.93, "hydrogen_bonds_accepted": 0, "angle_from_the_leaving_atom": 105}], "imaginary_modes_counted_as_real_per_cm": ["4i"]}], "ways_into_side_wells": [{"from": "intermediate 1", "to": "intermediate 4", "point": "saddle 7", "what": "Between the two ends of its descents, H15 moves from O3 to O7.", "unstable_mode_per_cm": "749i", "that_mode_mostly_changes": ["O3–H15", "O7–H15"], "free_energy_at_25_C_kJ_per_mol": {"ωB97M-V": -236.6, "PBE0-D3(BJ)": -243.3, "r²SCAN-D4": -243.9, "LC-ωPBE-D3(BJ)": -250.7, "ωB97M-V in C-PCM": -210.1}, "energy_without_thermal_terms_by_ωB97M-V_kJ_per_mol": -291.5, "centre": "Si2", "centre's_charge": 1.72, "centre's_neighbours": [{"atoms": "Si2–As5", "group": "AsH₂(O), which leaves", "length_ang": 2.454, "bond_order": 0.61, "charge": 0.82}, {"atoms": "Si2–O1", "group": "OH", "length_ang": 1.61, "bond_order": 0.82, "charge": -0.92, "hydrogen_bonds_accepted": 0, "angle_from_the_leaving_atom": 106}, {"atoms": "Si2–O3", "group": "O", "length_ang": 1.591, "bond_order": 0.89, "charge": -0.99, "hydrogen_bonds_accepted": 2, "angle_from_the_leaving_atom": 101}, {"atoms": "Si2–O4", "group": "OH", "length_ang": 1.62, "bond_order": 0.79, "charge": -0.92, "hydrogen_bonds_accepted": 0, "angle_from_the_leaving_atom": 104}], "other_changing_bonds": [{"atoms": "O3–H15", "length_ang": 1.231, "bond_order": 0.39}, {"atoms": "O7–H15", "length_ang": 1.19, "bond_order": 0.44}]}, {"from": "intermediate 4", "to": "an intermediate with the bond whole, after the oxidant has split", "point": "held point 1", "what": "No lower saddle was found for this part, in which As5–O10 forms and H16 moves from O7 to O4. In its place this is the structure relaxed with As5–O10 held apart, from which DFT falls to the bonded side when it's let go.", "force_left_on_that_bond_eV_per_ang": 0.06, "free_energy_at_25_C_kJ_per_mol": {"ωB97M-V": -218.9, "PBE0-D3(BJ)": -219.1, "r²SCAN-D4": -217.8, "LC-ωPBE-D3(BJ)": -229.7, "ωB97M-V in C-PCM": -182.7}, "energy_without_thermal_terms_by_ωB97M-V_kJ_per_mol": -278.4, "centre": "Si2", "centre's_charge": 1.73, "centre's_neighbours": [{"atoms": "Si2–As5", "group": "AsH₂(O), which leaves", "length_ang": 2.495, "bond_order": 0.55, "charge": 0.8}, {"atoms": "Si2–O1", "group": "OH", "length_ang": 1.624, "bond_order": 0.78, "charge": -0.93, "hydrogen_bonds_accepted": 0, "angle_from_the_leaving_atom": 101}, {"atoms": "Si2–O3", "group": "OH", "length_ang": 1.621, "bond_order": 0.78, "charge": -0.94, "hydrogen_bonds_accepted": 0, "angle_from_the_leaving_atom": 103}, {"atoms": "Si2–O4", "group": "O", "length_ang": 1.562, "bond_order": 1.05, "charge": -1.08, "hydrogen_bonds_accepted": 1, "angle_from_the_leaving_atom": 103}], "other_changing_bonds": [{"atoms": "As5–O10", "length_ang": 3.848, "bond_order": 0}]}], "net_reaction": {"about": "That bond's reaction with the neutral reagent, between separate molecules in the continuum with no explicit water, each at 1 mol/L but for water, which is pure. The path's own products may differ from these, as by taking up water. Against eight measured equilibria, ωB97M-V's net reactions are 28 kJ/mol (109%) too favourable for the four in which HF replaces a borate's OH, and 6 (47%) off on average for the rest.", "smiles": "CC(=O)OO + O[Si](O)(O)[AsH2] >> CC(=O)O + O[Si](O)(O)O[AsH2]", "free_energy_at_25_C_kJ_per_mol": {"ωB97M-V": -401.5, "PBE0-D3(BJ)": -378.6, "r²SCAN-D4": -379.3, "LC-ωPBE-D3(BJ)": -394.2, "CCSD(T)": -403.8, "ωB97M-V in C-PCM": -391.2}, "energy_without_thermal_terms_by_ωB97M-V_kJ_per_mol": -407.9}, "other_saddles_or_held_points": {"about": "These are the structures' own B3LYP-D4 energies, with no thermal terms, above the reactants' complex. None is on the paths above.", "list": [{"between": ["the products' complex", "an adduct, after the oxidant has split"], "is_a_saddle": true, "energy_kJ_per_mol": -235.4, "changing_bonds_ang": ["Si–As 2.75", "O–H 1.07", "O–H 1.40"]}, {"between": ["intermediate 1", "an adduct, after the oxidant has split"], "is_a_saddle": true, "energy_kJ_per_mol": -233.7, "changing_bonds_ang": ["Si–O 2.26"]}]}, "starts_in_the_search": 8830, "doubts": ["Some of these results are doubtful; see the notes after them."], "series": ["Si(OH)₃ bound to a dopant, in which what changes is the group that leaves", "Si(OH)₃–AsH₂ with each etchant"], "structures_ang": {"the separate cluster": ["O 0.203 -0.043 -1.930", "Si 0.208 0.272 -0.313", "O -0.180 1.840 0.026", "O 1.807 0.113 0.031", "As -1.295 -1.162 0.819", "H -0.650 -0.115 -2.384", "H -1.116 2.091 0.067", "H 2.094 0.246 0.947", "H -0.417 -2.383 0.568", "H -0.653 -0.860 2.169"], "the reactants' complex": ["O 1.441 1.196 -0.551", "Si 1.253 1.297 1.092", "O 1.297 2.908 1.435", "O -0.223 0.746 1.544", "As 2.828 0.087 2.370", "O -0.004 -3.300 0.547", "O -0.858 -2.688 -0.424", "C -0.228 -1.775 -1.194", "C -1.153 -1.233 -2.237", "O 0.939 -1.470 -1.042", "O -0.458 -1.761 2.599", "O -2.274 1.350 -0.027", "O -0.643 2.534 -1.889", "H 1.387 0.286 -0.919", "H 2.070 3.425 1.160", "H -1.022 0.957 0.971", "H 2.721 -1.133 1.462", "H 3.997 0.676 1.586", "H -0.184 -2.725 1.367", "H -0.917 -1.736 -3.189", "H -0.960 -0.159 -2.355", "H -2.206 -1.413 -1.986", "H -0.417 -0.835 2.255", "H -1.356 -1.869 2.947", "H -2.676 0.545 -0.389", "H -1.799 1.768 -0.788", "H -0.725 2.220 -2.802", "H 0.169 2.102 -1.542"], "saddle 1": ["O -2.223 1.572 -1.081", "Si -1.879 0.610 -2.354", "O -2.375 1.519 -3.633", "O -2.694 -0.802 -2.393", "As 0.445 0.122 -2.294", "O 1.795 -0.069 -0.210", "O 2.659 -0.097 1.215", "C 2.328 0.883 2.025", "C 3.240 0.964 3.226", "O 1.399 1.668 1.844", "O -1.663 -2.905 -1.132", "O -0.204 -1.634 0.790", "O -1.169 0.858 1.291", "H -1.847 1.335 -0.192", "H -2.368 1.107 -4.510", "H -2.331 -1.602 -1.913", "H 0.959 1.432 -2.855", "H 0.554 -0.677 -3.583", "H 1.101 -0.721 0.098", "H 2.628 1.112 4.126", "H 3.884 1.849 3.095", "H 3.871 0.073 3.332", "H -2.341 -3.456 -0.712", "H -1.146 -2.512 -0.385", "H 0.025 -2.121 1.596", "H -0.691 -0.828 1.090", "H -1.692 1.101 2.071", "H -0.264 1.218 1.450"], "intermediate 1": ["O 3.085 0.138 0.860", "Si 1.691 0.284 0.070", "O 0.492 0.819 1.003", "O 1.953 1.023 -1.334", "As 0.949 -1.968 -0.467", "O -0.815 -2.048 -0.441", "O -1.888 0.080 -1.501", "C -2.340 1.064 -0.831", "C -3.558 1.779 -1.372", "O -1.814 1.479 0.241", "O 0.135 0.771 -3.198", "O 3.007 -0.821 3.308", "O 0.319 -0.370 3.526", "H 3.096 -0.233 1.797", "H -0.461 1.041 0.645", "H 1.275 0.953 -2.079", "H 1.317 -3.009 0.542", "H 1.373 -2.527 -1.794", "H -1.208 -1.200 -0.827", "H -4.353 1.050 -1.588", "H -3.925 2.544 -0.676", "H -3.287 2.258 -2.328", "H -0.652 0.481 -2.675", "H 0.337 0.030 -3.791", "H 2.035 -0.755 3.494", "H 3.208 -1.769 3.327", "H -0.238 -1.159 3.447", "H 0.269 0.065 2.645"], "saddle 2": ["O 1.970 1.792 0.120", "Si 1.241 0.403 0.587", "O 2.262 -0.681 -0.132", "O 1.153 -0.120 2.121", "As -0.783 -0.019 -0.667", "O -0.724 -1.392 -1.813", "O -0.428 1.863 1.125", "C -1.079 1.920 2.231", "C -2.249 2.872 2.279", "O -0.780 1.222 3.231", "O 2.187 -3.228 0.751", "O 1.786 -1.306 -2.788", "O -2.777 -1.263 -3.694", "H 1.483 2.599 0.349", "H 2.250 -1.609 0.222", "H 0.454 0.331 2.688", "H -1.268 1.128 -1.502", "H -1.953 -0.426 0.168", "H 0.171 -1.423 -2.258", "H -2.691 2.916 3.283", "H -1.923 3.876 1.967", "H -3.010 2.536 1.557", "H 3.057 -3.657 0.707", "H 1.941 -3.271 1.688", "H 2.129 -1.076 -1.893", "H 2.175 -2.170 -2.996", "H -2.034 -1.295 -3.051", "H -2.559 -0.522 -4.280"], "intermediate 2": ["O -2.665 -0.344 -0.463", "Si -1.101 -0.730 -0.955", "O -0.618 -1.611 0.365", "O -1.585 -1.456 -2.368", "As -0.603 1.745 -0.692", "O 1.072 2.190 -0.257", "O 1.958 -1.565 -0.231", "C 1.753 -0.970 -1.304", "C 2.872 -0.551 -2.213", "O 0.562 -0.647 -1.721", "O -0.623 -0.257 2.756", "O -3.069 0.794 2.036", "O 1.858 0.581 1.764", "H -2.799 0.069 0.422", "H 0.353 -1.806 0.349", "H -2.547 -1.559 -2.428", "H -0.760 2.585 -1.928", "H -1.442 2.496 0.310", "H -2.210 0.513 2.429", "H 3.825 -0.985 -1.888", "H 2.646 -0.844 -3.248", "H 2.940 0.549 -2.189", "H -0.607 -0.826 3.541", "H 1.021 0.343 2.225", "H 1.374 1.611 0.499", "H -3.003 1.758 1.955", "H 2.077 -0.219 1.252", "H -0.683 -0.867 1.982"], "saddle 3": ["O 0.905 -1.723 -1.238", "Si -0.657 -1.248 -0.953", "O -1.085 -2.528 0.022", "O -1.828 -1.408 -2.085", "As -1.626 -0.031 1.226", "O -1.627 1.774 1.448", "O -0.204 0.473 -1.288", "C -0.735 1.381 -2.088", "C -0.074 2.726 -2.016", "O -1.691 1.140 -2.827", "O 1.918 -0.785 2.510", "O 0.718 -3.165 1.932", "O 1.758 1.217 0.637", "H 1.474 -1.080 -1.685", "H -0.415 -2.803 0.702", "H -1.981 -0.578 -2.593", "H -1.064 -0.485 2.555", "H -3.091 -0.257 1.507", "H -0.864 2.135 0.966", "H -0.486 3.399 -2.777", "H -0.241 3.154 -1.015", "H 1.012 2.616 -2.148", "H 1.844 -0.074 1.826", "H 2.868 -0.881 2.670", "H 1.405 -3.761 1.598", "H 1.189 -2.313 2.124", "H 1.496 2.057 1.044", "H 1.083 1.050 -0.052"], "the products' complex": ["O 1.398 -1.457 -1.966", "Si 0.254 -0.561 -1.243", "O -1.122 -0.777 -2.084", "O -0.080 -1.039 0.303", "As -0.248 2.498 -0.715", "O 0.768 0.999 -1.200", "O -3.358 -0.463 -0.603", "C -3.478 -0.582 0.617", "C -4.787 -0.438 1.334", "O -2.461 -0.846 1.416", "O 3.982 -1.020 -1.346", "O 1.755 -0.269 2.087", "O 3.165 1.125 0.156", "H 2.361 -1.301 -1.765", "H -1.964 -0.673 -1.572", "H 0.585 -0.790 1.009", "H 0.678 3.461 -1.452", "H 0.480 2.714 0.612", "H 2.349 1.254 -0.383", "H -4.993 -1.354 1.909", "H -4.715 0.393 2.054", "H -5.598 -0.248 0.622", "H 4.508 -0.755 -2.117", "H 3.878 -0.199 -0.809", "H 2.373 0.257 1.527", "H 2.283 -1.010 2.423", "H -1.582 -0.921 0.927", "H 3.567 2.000 0.260"], "saddle 4": ["O 1.583 -2.282 -1.128", "Si 1.238 -1.067 -0.111", "O 2.761 -0.706 0.411", "O 0.420 -1.246 1.312", "As 0.849 1.138 -1.080", "O -0.897 1.536 -1.048", "O -0.660 -2.888 -2.297", "C -1.329 -1.960 -1.786", "C -2.771 -1.738 -2.171", "O -0.841 -1.150 -0.913", "O 3.003 1.402 2.108", "O -1.257 2.802 1.428", "O 0.413 1.145 2.894", "H 0.803 -2.646 -1.642", "H 2.880 0.040 1.054", "H -0.521 -1.459 1.206", "H 1.245 1.319 -2.516", "H 1.429 2.314 -0.360", "H -2.185 2.745 1.704", "H -2.886 -0.717 -2.568", "H -3.402 -1.813 -1.272", "H -3.103 -2.468 -2.920", "H 2.079 1.408 2.469", "H 3.574 1.231 2.872", "H -1.335 0.654 -1.022", "H -1.230 2.382 0.539", "H 0.335 0.281 2.441", "H -0.196 1.743 2.397"], "saddle 5": ["O 1.991 0.053 -0.003", "Si 1.196 1.043 1.093", "O 2.568 1.383 2.028", "O 0.830 2.579 0.596", "As -0.123 -0.040 2.756", "O -0.582 0.451 -0.149", "O -0.423 0.523 -1.584", "C -0.786 1.700 -2.107", "C -0.732 1.673 -3.605", "O -1.113 2.663 -1.431", "O 1.343 -2.569 -0.442", "O -1.150 -1.935 -0.137", "O -2.057 -2.861 2.156", "H 2.955 0.081 0.109", "H 2.453 2.043 2.727", "H 0.030 2.669 0.042", "H 0.096 1.094 3.751", "H -1.480 0.486 2.314", "H -0.951 -0.854 -0.072", "H -1.763 1.759 -3.982", "H -0.279 0.749 -3.985", "H -0.167 2.549 -3.954", "H 1.586 -2.803 -1.352", "H 1.637 -1.630 -0.325", "H -1.498 -2.286 0.743", "H -0.223 -2.324 -0.278", "H -1.514 -2.395 2.816", "H -1.844 -3.801 2.275"], "intermediate 3": ["O 1.972 -0.077 0.062", "Si 1.076 0.993 1.019", "O 2.417 1.247 2.075", "O 0.963 2.587 0.525", "As -0.330 0.125 2.782", "O -0.446 0.524 -0.051", "O -0.261 0.578 -1.502", "C -0.738 1.702 -2.060", "C -0.690 1.619 -3.556", "O -1.151 2.650 -1.416", "O 1.192 -2.541 -0.704", "O -1.201 -1.935 -0.118", "O -1.785 -2.928 2.201", "H 2.904 -0.109 0.327", "H 2.278 1.934 2.742", "H 0.170 2.790 -0.005", "H -0.066 1.307 3.706", "H -1.680 0.659 2.323", "H -1.009 -0.937 0.004", "H -0.073 0.782 -3.903", "H -0.311 2.571 -3.953", "H -1.722 1.482 -3.918", "H 1.347 -2.651 -1.655", "H 1.541 -1.637 -0.476", "H -1.437 -2.337 0.790", "H -0.274 -2.303 -0.395", "H -1.334 -2.310 2.809", "H -1.352 -3.785 2.347"], "saddle 6": ["O 0.157 1.895 3.116", "Si 0.094 0.654 1.924", "O 1.382 -0.231 2.508", "O 0.471 1.786 0.702", "As -2.129 0.003 2.759", "O -0.404 -0.543 0.676", "O 0.631 -0.882 -0.468", "C 1.346 -1.973 -0.213", "C 2.108 -2.432 -1.428", "O 1.374 -2.535 0.873", "O 0.770 0.764 -2.947", "O -0.864 2.072 -1.446", "O -2.471 0.137 -1.009", "H 0.090 1.582 4.029", "H -0.326 2.007 -0.566", "H 0.383 0.361 -3.740", "H -2.703 -0.947 1.720", "H -2.808 1.228 2.155", "H 1.450 -1.121 2.112", "H 1.409 -2.968 -2.090", "H 2.913 -3.112 -1.119", "H 2.518 -1.580 -1.987", "H 0.840 0.037 -2.299", "H -3.280 0.349 -0.518", "H -1.617 1.382 -1.323", "H -0.248 1.651 -2.143", "H 0.761 2.642 1.055", "H -1.847 -0.226 -0.332"], "intermediate 4": ["O 3.184 0.066 0.887", "Si 1.802 0.283 0.064", "O 0.558 0.848 0.846", "O 2.219 0.910 -1.371", "As 1.060 -2.004 -0.451", "O -0.717 -2.085 -0.472", "O -1.821 0.177 -1.466", "C -2.296 1.122 -0.810", "C -3.649 1.697 -1.116", "O -1.677 1.669 0.194", "O 0.275 0.907 -3.185", "O 2.795 -0.870 3.359", "O 0.109 -0.369 3.214", "H 3.105 -0.280 1.824", "H -0.711 1.260 0.406", "H 1.517 0.953 -2.083", "H 1.369 -3.049 0.577", "H 1.482 -2.633 -1.750", "H -1.088 -1.231 -0.816", "H -4.374 1.247 -0.417", "H -3.659 2.783 -0.957", "H -3.950 1.448 -2.141", "H -0.502 0.601 -2.669", "H 0.418 0.222 -3.856", "H 1.809 -0.783 3.413", "H 2.970 -1.822 3.406", "H -0.429 -1.155 3.035", "H 0.200 0.088 2.335"], "saddle 7": ["O 2.980 -1.164 0.825", "Si 1.724 -0.769 -0.101", "O 0.262 -1.059 0.457", "O 2.046 -1.214 -1.625", "As 1.710 1.683 -0.208", "O 0.259 2.250 -1.078", "O -1.438 0.060 -0.837", "C -2.697 0.091 -0.467", "C -3.587 0.916 -1.360", "O -3.108 -0.508 0.529", "O -0.078 -0.690 -3.191", "O -0.074 -0.662 3.143", "O 2.631 -0.902 3.427", "H 2.894 -1.087 1.827", "H -0.678 -0.541 -0.146", "H 1.313 -1.058 -2.287", "H 2.790 2.380 -0.976", "H 1.657 2.399 1.111", "H -0.451 1.566 -1.024", "H -4.625 0.899 -1.008", "H -3.216 1.953 -1.383", "H -3.533 0.527 -2.389", "H 0.079 0.063 -3.781", "H -0.719 -0.360 -2.525", "H -0.044 -0.835 2.169", "H -0.604 -1.384 3.512", "H 1.641 -0.849 3.466", "H 2.865 -1.704 3.919"], "held point 1": ["O -0.914 -0.607 -2.085", "Si 0.053 0.191 -1.053", "O 1.406 -0.667 -0.808", "O 0.230 1.739 -1.167", "As -1.200 -0.079 1.088", "O -1.584 -3.617 -0.371", "O 2.090 3.138 -0.278", "C 2.439 2.949 0.976", "C 3.563 3.840 1.436", "O 1.893 2.124 1.708", "O -3.554 -0.485 -1.665", "O -2.533 -1.274 0.839", "O 1.102 -3.300 -0.740", "H -1.906 -0.517 -2.036", "H 1.329 -1.667 -0.780", "H 1.301 2.508 -0.597", "H -0.474 -0.618 2.287", "H -1.928 1.122 1.618", "H -2.012 -3.639 -1.241", "H 3.854 3.598 2.465", "H 4.426 3.730 0.763", "H 3.237 4.891 1.381", "H -4.056 -1.166 -2.139", "H -3.457 -0.824 -0.750", "H -3.044 -1.404 1.658", "H -1.940 -2.809 0.060", "H 1.545 -3.713 0.017", "H 0.133 -3.446 -0.587"]}, "notes_on_the_results": {"doubts": ["The structures' own method gives a barrier 39 kJ/mol lower, so ωB97M-V's own saddle may lie elsewhere."]}, "run_times": ["search by a learned potential (OrbMol-v2) plus a model of solvation, 2 runs (28 atoms): 334 to 683 s each on 32 vCPUs (AMD EPYC, Intel Xeon).", "convergence of saddles, with the descents to their ends, by B3LYP-D4 in C-PCM water, in PySCF, 13 runs (28 atoms): 329 to 6,472 s each on 8 vCPUs (AMD EPYC, Intel Xeon).", "relaxation of the lowest candidates by B3LYP-D4 in C-PCM water, in PySCF, 7 runs (28 atoms): 280 to 745 s each on 8 vCPUs (AMD EPYC, Intel Xeon).", "vibrations by B3LYP-D4 in C-PCM water, in PySCF, 14 runs (28 atoms): 510 to 1,059 s each on 32 vCPUs (AMD EPYC, Intel Xeon).", "def2-TZVPD single points in PySCF, in four functionals in SMD water, and in ωB97M-V also in C-PCM and a vacuum, 20 runs (28 atoms): 590 to 1,021 s each on 8 vCPUs (AMD EPYC, Intel Xeon).", "search by a learned potential (OrbMol-v2) plus a model of solvation, 3 runs (8 to 10 atoms): 22 to 279 s each on 4 vCPUs (AMD EPYC).", "relaxation of the lowest candidates by B3LYP-D4 in C-PCM water, in PySCF, 5 runs (8 to 18 atoms): 30 to 246 s each on 4 vCPUs (AMD EPYC, Intel Xeon).", "vibrations by B3LYP-D4 in C-PCM water, in PySCF, 4 runs (8 to 11 atoms): 50 to 335 s each on 4 vCPUs (AMD EPYC, Intel Xeon).", "search by a learned potential (OrbMol-v2) plus a model of solvation, 3 runs (11 to 18 atoms): 114 to 634 s each on 16 vCPUs (AMD EPYC).", "vibrations by B3LYP-D4 in C-PCM water, in PySCF (18 atoms): 214 s on 16 vCPUs (AMD EPYC).", "def2-TZVPD single points in PySCF, in four functionals in SMD water, and in ωB97M-V also in C-PCM and a vacuum, 5 runs (8 to 18 atoms): 44 to 325 s each on 4 vCPUs (AMD EPYC, Intel Xeon)."]}